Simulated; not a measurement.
{"formula": "PrNiSb2", "space_group": "P4/nmm", "property": "Raman spectrum", "method": {"name": "harmonic modes at Γ, from force constants by perturbation theory in r²SCAN", "program": "Our DFT code, with our own scripts for the modes and their symmetries", "known_error": "In our tests on 8 metals, half of 23 measured Raman lines were met within 2.1%, but three were 13 to 15% off; none of those crystals had an imaginary mode at Γ."}, "notes": ["Only a few kinds of bond are examined in naming a mode's motion, so it may also stretch others.", "The lines' areas aren't calculated.", "A negative frequency is an imaginary one.", "The k-points can move a metal's low modes far: in our tests a denser mesh raised one by half in one metal, and made a large imaginary one real in another.", "Wavevectors q are in the reciprocal axes of the conventional cell.", "Our tests of these vibrations against measurement had no crystal with a partly filled 4f shell in the core.", "The values leave out spin–orbit coupling.", "The remaining notes are on the crystal's structure and ground state.", "Pr is calculated as trivalent, with its 4f electrons held in the core, so their moment and levels are left out. Its PAW file is pslibrary's, regenerated with an added f projector that was set by agreement with VASP.", "The ground state's values with spin–orbit coupling are our DFT code's without it, plus the changes that VASP finds in r²SCAN, since our DFT code can't add it with our PAW files that hold 4f electrons in the core."], "caution": "Some of these results are doubtful; see the notes after them.", "values": {"lines_allowed_by_symmetry": 8, "strongest_line_cm-1": null, "strongest_line_percent_of_area": null, "strongest_line_efficiency_1e-9_per_cm_per_sr": null, "total_efficiency_1e-9_per_cm_per_sr": null, "lines": [{"frequency_cm-1": -21, "symmetry": "Eg", "kinetic_energy_and_motion": "Sb 48%, Ni 44%"}, {"frequency_cm-1": 78, "symmetry": "Eg", "kinetic_energy_and_motion": "Pr 47%, Sb 45%"}, {"frequency_cm-1": 105, "symmetry": "A1g", "kinetic_energy_and_motion": "Pr 100%"}, {"frequency_cm-1": 106, "symmetry": "Eg", "kinetic_energy_and_motion": "Sb 55%, Pr 42%"}, {"frequency_cm-1": 113, "symmetry": "B1g", "kinetic_energy_and_motion": "Sb 100%"}, {"frequency_cm-1": 136, "symmetry": "A1g", "kinetic_energy_and_motion": "Sb 100%"}, {"frequency_cm-1": 156, "symmetry": "B1g", "kinetic_energy_and_motion": "Ni 100%; stretches Ni–Sb"}, {"frequency_cm-1": 207, "symmetry": "Eg", "kinetic_energy_and_motion": "Sb 52%, Ni 46%; stretches Ni–Sb"}], "optical_modes_by_where_symmetry_allows_them": {"Raman": "2A1g + 2B1g + 4Eg", "infrared": "3A2u + 3Eu"}}, "structure": {"origin_choice": 2, "cell": {"a": 4.397, "c": 9.921}, "sites": [["Pr", "2c", 0.25, 0.25, 0.2428], ["Ni", "2a", 0.75, 0.25, 0], ["Sb", "2b", 0.75, 0.25, 0.5], ["Sb", "2c", 0.25, 0.25, 0.8734]], "relaxed_in": "r²SCAN", "starting_structure": "a calculated one from the Materials Project"}, "ground_state": {"method": "r²SCAN", "program": "our DFT code", "energy_above_hull_meV_per_atom": 44, "magnetic_order_without_4f_moments": "none"}, "notes_on_the_results": {"notes": ["In r²SCAN the crystal has no gap, so any laser would be in resonance.", "An imaginary frequency means that in r²SCAN the crystal would distort along that vibration. Moving the atoms along the vibration at 21i cm⁻¹ would lower the space group to C2/m or P2_1/m, or further, depending on how its components are combined.", "Its harmonic spectrum, by frozen waves, has a mode of 36i cm⁻¹ at q = (1/4, 1/4, 1/4), so the crystal may distort at 0 K, and all of this is for the undistorted structure."]}, "run_times": {"this_property": ["Our DFT code, r²SCAN DFPT Γ-point phonons with their ground state (8 atoms, 486 k-points): 13 min on 16 vCPUs (Intel Xeon)."]}}